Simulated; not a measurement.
{"formula": "Hg3CdS4", "space_group": "I-42m", "property": "Raman spectrum", "method": {"name": "harmonic modes at Γ, from force constants by displacements in r²SCAN+rVV10, and Born charges and Raman tensors by perturbation theory in r²SCAN, with Placzek's formula for a powder's areas at 532 nm and 300 K, off resonance", "program": "The DFT code, with our own scripts for the modes, their symmetries and their areas", "known_error": "In our tests on 40 insulators, half of 110 measured Raman lines were met within 1.4%, and nine in ten within 7%."}, "notes": ["Strongest means of largest area. Widths aren't calculated, and a narrow line may stand taller.", "Only a few kinds of bond are examined in naming a mode's motion, so it may also stretch others.", "Polar modes are given at their transverse frequencies, with only the Raman area that is scattered within about 15 cm⁻¹ of those. Their longitudinal and oblique waves scatter at other frequencies, and are left out of the lines, the total and the shares.", "The values leave out spin–orbit coupling.", "The remaining notes are on the crystal's structure and ground state.", "The ground state's two gaps alone don't show whether spin–orbit coupling has inverted the bands."], "caution": "Some of these results are doubtful; see the notes after them.", "values": {"lines_allowed_by_symmetry": 14, "strongest_line_cm-1": null, "strongest_line_percent_of_area": null, "strongest_line_efficiency_1e-9_per_cm_per_sr": null, "total_efficiency_1e-9_per_cm_per_sr": null, "lines": [{"frequency_cm-1": 19, "symmetry": "E", "area_percent_of_strongest": null, "kinetic_energy_and_motion": "Hg 86%"}, {"frequency_cm-1": 23, "symmetry": "B1", "area_percent_of_strongest": null, "kinetic_energy_and_motion": "Hg 95%"}, {"frequency_cm-1": 36, "symmetry": "B2", "area_percent_of_strongest": null, "kinetic_energy_and_motion": "Hg 57%, Cd 35%"}, {"frequency_cm-1": 42, "symmetry": "E", "area_percent_of_strongest": null, "kinetic_energy_and_motion": "Hg 66%, Cd 26%"}, {"frequency_cm-1": 104, "symmetry": "E", "area_percent_of_strongest": null, "kinetic_energy_and_motion": "Hg 61%, Cd 35%"}, {"frequency_cm-1": 111, "symmetry": "B2", "area_percent_of_strongest": null, "kinetic_energy_and_motion": "Hg 62%, Cd 33%"}, {"frequency_cm-1": 187, "symmetry": "E", "area_percent_of_strongest": null, "kinetic_energy_and_motion": "S 82%; stretches Hg–S"}, {"frequency_cm-1": 187, "symmetry": "B2", "area_percent_of_strongest": null, "kinetic_energy_and_motion": "S 81%; stretches Hg–S"}, {"frequency_cm-1": 261, "symmetry": "E", "area_percent_of_strongest": null, "kinetic_energy_and_motion": "S 94%; stretches Hg–S"}, {"frequency_cm-1": 271, "symmetry": "A1", "area_percent_of_strongest": null, "kinetic_energy_and_motion": "S 100%; stretches Hg–S"}, {"frequency_cm-1": 274, "symmetry": "E", "area_percent_of_strongest": null, "kinetic_energy_and_motion": "S 91%; stretches Cd–S and Hg–S"}, {"frequency_cm-1": 278, "symmetry": "B1", "area_percent_of_strongest": null, "kinetic_energy_and_motion": "S 95%; stretches Hg–S"}, {"frequency_cm-1": 282, "symmetry": "A1", "area_percent_of_strongest": null, "kinetic_energy_and_motion": "S 100%"}, {"frequency_cm-1": 285, "symmetry": "B2", "area_percent_of_strongest": null, "kinetic_energy_and_motion": "S 92%; stretches Cd–S and Hg–S"}], "optical_modes_by_where_symmetry_allows_them": {"Raman": "2A1 + 2B1", "Raman and infrared": "4B2 + 6E", "neither Raman nor infrared": "A2"}, "mean_electronic_permittivity": null}, "structure": {"cell": {"a": 5.883, "c": 11.767}, "sites": [["Hg", "2a", 0, 0, 0], ["Hg", "4d", 0, 0.5, 0.25], ["Cd", "2b", 0, 0, 0.5], ["S", "8i", 0.2484, 0.2484, 0.3758]], "relaxed_in": "r²SCAN+rVV10", "starting_structure": "a calculated one from the Alexandria database"}, "ground_state": {"method": "r²SCAN+rVV10", "program": "dft", "energy_above_hull_meV_per_atom": 35, "magnetic_order": "none"}, "notes_on_the_results": {"notes": ["In r²SCAN+rVV10 the crystal has almost no gap, so any laser would be in resonance.", "In r²SCAN+rVV10 the least direct gap is only 0.19 eV, under our limit of 0.3 eV, below which the response to a field may not be converged.", "In r²SCAN+rVV10 the least direct gap is only 0.19 eV, under our limit of 0.7 eV, below which a response of third order depends strongly on the gap, and may not be converged. So the lines' areas, the permittivity and any longitudinal frequency are unsettled, and nothing that rests on them counts as a value.", "Its lines under 50 cm⁻¹ aren't counted among the strongest, in the shares or in the efficiencies. They lie close to the laser's own line, and their areas go nearly as the inverse square of an unsure frequency. As calculated, and in percent of the strongest line above 50 cm⁻¹, those areas are 55 at 19, 7 at 23, 73 at 36 and 46 at 42 cm⁻¹.", "By the unsettled areas, the line of largest area above 50 cm⁻¹, at 187 cm⁻¹ and of symmetry E, has an efficiency of 7109 × 10⁻⁹ per cm and steradian, and 48% of the area of all the transverse lines above 50 cm⁻¹. Together, they have 14741 × 10⁻⁹ per cm and steradian.", "A spectrum might not resolve the strongest and the line at 187.3 cm⁻¹. As one line, they would have an efficiency of 10713 × 10⁻⁹ per cm and steradian, but only vibrations that symmetry makes equal count as one line here.", "For the three strongest lines above 50 cm⁻¹ by the unsettled areas, the sites with at least 15% of the kinetic energy are: S (82%) in the E line at 187 cm⁻¹; S (81%) in the B2 line at 187 cm⁻¹; Hg2 (37%), Cd (35%) and Hg1 (24%) in the E line at 104 cm⁻¹. An element's sites are numbered in the structure's order.", "With a least direct gap of only 0.19 eV in r²SCAN+rVV10, the Raman strengths are rough, and in our test a gap of 1.2 eV gave ZnO the wrong strongest line. They grow fast as a gap narrows, so any error in the gap shows in them, and a laser of 2.33 eV that is near the real gap, or above it, gives other strengths, by resonance.", "The lowest frequency is too near zero to tell whether the crystal would distort, since for such a vibration a real one under 20 cm⁻¹ can't be told from an imaginary one.", "A separate calculation of its harmonic spectrum, by frozen waves, found no imaginary mode at its own wavevectors.", "The remaining notes are on the crystal's structure and ground state.", "In r²SCAN+rVV10, a gap as narrow as this crystal's is often half the real one, or less."]}, "run_times": {"this_property": ["r²SCAN+rVV10 finite-difference Γ-point phonons with their ground state, 2 runs (8 atoms): 74 s (200 k-points) and 3.2 min (800 k-points) on 16 vCPUs (AMD EPYC).", "r²SCAN DFPT permittivity and Born charges with their ground state (8 atoms, 200 k-points, 10×10×10 k-mesh for the density and further k-points of its own for the field's response): 41 s on 16 vCPUs (AMD EPYC).", "r²SCAN DFPT Raman tensors and χ⁽²⁾ with their ground state (8 atoms, 4×4×4 k-mesh, 8×8×8 k-mesh for the density and further k-points of its own for the field's response): 5.4 min on 16 vCPUs (AMD EPYC).", "Together these used 2.8 vCPU-hours."]}}